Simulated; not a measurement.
{"formula": "Nd2O2(CN2)", "space_group": "P-3m1", "property": "lattice thermal conductivity", "of": {"temperature_K": 600}, "method": {"name": "the phonons' Boltzmann equation with three-phonon, four-phonon and isotope scattering, and wave-like tunnelling between branches, on forces from r²SCAN", "program": "Our DFT code, phono3py 4.13 and FourPhonon 1.3, with our own scripts for the force constants", "known_error": "In our tests near 300 K, some in PBEsol, crystals that were too anharmonic for this method or had imaginary modes came out at 0.3 to 4 times the measured value."}, "notes": ["The crystal is taken as perfectly ordered, and any mixing of its elements on one kind of site, as in a solid solution, would usually lower the conductivity, and greatly if their masses differ widely.", "Wavevectors q are in the reciprocal axes of the conventional cell.", "Our tests of these vibrations against measurement had no crystal with a partly filled 4f shell in the core.", "The remaining notes are on the crystal's structure and ground state.", "Nd is calculated as trivalent, with its 4f electrons held in the core, so their moment and levels are left out. Its PAW file is pslibrary's, regenerated with an added f projector that was set by agreement with VASP.", "The gap in r²SCAN is usually too narrow, but the 4f levels that are left out, above all Pr's and Tb's, can really lie inside a wide gap, and make the real one narrower still."], "caution": "Some of these results are doubtful; see the notes after them.", "structure": {"cell": {"a": 3.904, "c": 8.341}, "sites": [["Nd", "2d", "1/3", "2/3", 0.3193], ["C", "1a", 0, 0, 0], ["O", "2d", "1/3", "2/3", 0.6034], ["N", "2c", 0, 0, 0.1473]], "relaxed_in": "r²SCAN", "starting_structure": "a calculated one from the Materials Project"}, "values": {"conductivity_W_per_m_K": null}, "ground_state": {"method": "r²SCAN", "program": "our DFT code", "energy_above_hull_meV_per_atom": 0, "magnetic_order_without_4f_moments": "none"}, "notes_on_the_results": {"notes": ["The conductivity isn't settled, since at 600 K the calculated widths of its phonons are on average 10.9% of their frequencies, and we trust this perturbation theory only up to 8%. Without four-phonon scattering, whose calculated rates are unsure once they are so high, the mean width would be 6.2%. The fitted force constants give no imaginary phonon.", "The solution itself came to 4.24 W/(m K), as a mean over directions. That and the figures below may be far off, and count as no values. In our tests, crystals that were too anharmonic mostly came out at 0.4 to 0.9 times their measured conductivities, but CuI at 4 times. The force constants were fitted to the forces in 114 randomly displaced supercells, with Born charges found by perturbation theory in our DFT code with r²SCAN.", "By direction, the solution came to 4.77 W/(m K) in the plane of a and b, and 3.17 along c.", "The heat capacity is 2.33 MJ/(m³ K). In displacements as large as classical thermal motion's, the cubic forces are 23% of the harmonic ones. The strongest bonds set that figure, which says little of a loosely held atom. Over all the modes, most of which carry little heat, the phonons' widths are on average 10.9% of their frequencies, and would be 6.2% without four-phonon scattering. Four-phonon collisions make 25% of the scattering of those that carry the heat.", "Half of the heat is carried by phonons below 75 cm⁻¹, and nine tenths below 163, in a spectrum that reaches 2195 and whose widest gap runs from 1321 to 2028. Half is carried by free paths of over 12 nm, in modes that hold 2.7% of the heat capacity. Half is carried by phonons that are faster than 2.8 km/s, and half by those that live longer than 4.3 ps. These medians follow whichever modes still carry the heat, so more scattering can raise them.", "By frequency, in steps of 50 cm⁻¹ from zero, the shares of the heat are 28, 38, 21, 7, 1 and 1%, with 4% above 300. By branch, counted from the lowest at each wavevector, the first 6 carry 23, 29, 24, 7, 8 and 2%, and the other 15 together 6%.", "These are the 8 modes with the largest shares of the heat on this mesh of 1,575 wavevectors, each with its number of equivalent wavevectors, its frequency, speed and lifetime, and their joint share: branch 3 at q = (1/15, 0, 0), ×6, 37 cm⁻¹, 5.6 km/s, 25 ps, 5.7%; branch 1 at q = (1/15, 0, 0), ×6, 11 cm⁻¹, 2.1 km/s, 67 ps, 2.1%; branch 2 at q = (1/15, 0, 0), ×6, 19 cm⁻¹, 2.9 km/s, 26 ps, 1.5%; branch 3 at q = (1/15, 1/15, 0), ×6, 63 cm⁻¹, 5.3 km/s, 9.1 ps, 1.4%; branch 3 at q = (1/15, 0, 1/7), ×6, 43 cm⁻¹, 4.7 km/s, 9.9 ps, 1.4%; branch 2 at q = (1/15, 1/15, 1/7), ×12, 34 cm⁻¹, 2.8 km/s, 15 ps, 1.2%; branch 3 at q = (1/15, 1/15, 1/7), ×12, 65 cm⁻¹, 4.9 km/s, 4.6 ps, 1.1%; branch 2 at q = (0, 1/15, 1/7), ×6, 27 cm⁻¹, 3.2 km/s, 18 ps, 1.1%. The modes nearest Γ also stand for the longer waves that the mesh misses, so their shares, and those of the lowest frequencies, depend on the mesh. The four-phonon rates are sampled at random, so the lifetime and share of a mode that is scattered mostly that way can be far off.", "It would be 43% higher without four-phonon scattering, 1% higher with one isotope of each element, and 2% lower by relaxation times, which treat every collision as resisting the flow. Tunnelling between modes gives 14% of it, or 0.58 W/(m K), which is left out of the shares of the heat above. Our own correction for the longest sound waves, which phono3py's mesh samples poorly, gives 7% of the conductivity. In grains of 100 nm, whose walls scatter every phonon, it is 3.56 W/(m K), or 84% as much. That includes 0.58 W/(m K) of tunnelling, which was calculated again with the walls' scattering added to the modes' widths. Of the heat in those grains, tunnelling aside, half is carried below 85 cm⁻¹ and nine tenths below 174, and the lowest three branches carry 72%. With tunnelling, the conductivity within such a grain is 3.94 W/(m K) along a, 3.94 along b and 2.81 along c. Tunnelling isn't calculated again for the mean values without four-phonon scattering and with one isotope of each element, but is held at 0.58 W/(m K).", "By the fitted force constants, the lowest optical mode at Γ is 95 cm⁻¹, moving the atoms mostly perpendicular to c, with 89% of its kinetic energy on Nd; and the lowest mode of the waves that double the cell, at A, is 16 cm⁻¹, moving the atoms mostly perpendicular to c, with 83% of its kinetic energy on Nd. Under 40 cm⁻¹ the fit can be off by tens of cm⁻¹, and can hide a weak instability. A mode can be low because its atoms are heavy, so these shares needn't show which atom is held most loosely.", "At 600 K its phonons are strongly damped. Heat then also shifts their frequencies, which is left out, and can change the value by a third or more. The 4f levels of Nd, which scatter phonons and hold heat in a real crystal, are left out.", "A separate calculation of its harmonic spectrum, by frozen waves, found no imaginary mode at its own wavevectors.", "The remaining notes are on the crystal's structure and ground state.", "An estimate puts this formula's other structure higher. It rests on a stored DFT result in VASP's r²SCAN, shifted by a fit to the scale of our DFT code's r²SCAN. Only the shift depends on a structure that a learned potential relaxed."]}, "run_times": {"this_property": ["Drawing of randomly displaced supercells: 1 s on 4 vCPUs (AMD EPYC).", "Our DFT code, r²SCAN single point, 118 runs: from 8 s (21 atoms, 2×2×2 k-mesh) to 24 s (35 atoms, 2×2×2 k-mesh) on 4 vCPUs (AMD EPYC), summing to 29 min.", "Our DFT code, r²SCAN DFPT permittivity and Born charges with their ground state (7 atoms, 108 k-points, 144-point k-mesh for the field's response in a reduced basis, 400-point k-mesh for the sum of the electric susceptibility): 82 s on 4 vCPUs (AMD EPYC).", "phono3py and FourPhonon, phonon Boltzmann transport with three-phonon scattering and randomly sampled four-phonon processes, after a fit of force constants to given forces (7 atoms, 1,575 three-phonon q-points): 3.7 min on 16 vCPUs (Intel Xeon).", "Together these used 3.0 vCPU-hours."]}}